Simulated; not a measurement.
{"formula": "Cd4Be3Si3O12S", "space_group": "P-43n", "property": "effective masses", "method": {"name": "r²SCAN without spin–orbit coupling or phonons, as the bare bands' conductivity masses, averaged over each edge's carriers at 300 K", "program": "The DFT code and BoltzTraP2 26.3.1", "known_error": "We have no test on bands as narrow as its holes', whose masses depend strongly on the functional, and whose real carriers often hop as small polarons, while in our tests the electrons' masses of 12 semiconductors were 8% off HSE06's."}, "notes": ["The distance to the next band is the least at one k-point, among the states within 0.1 eV of the edge.", "The remaining notes are on the crystal's structure and ground state.", "The gap in r²SCAN is typically 20 to 30% too narrow, by our tests."], "values": {"electron_mass_mₑ": 0.45, "electron_density_of_states_mass_mₑ": 0.44, "effective_density_of_conduction_states_at_300_K_per_cm3": 7.3e+18, "conduction_bottom_at": "Γ", "distance_to_the_next_conduction_band_eV": 1.62, "hole_mass_mₑ": 9.5, "hole_density_of_states_mass_mₑ": 21, "effective_density_of_valence_states_at_300_K_per_cm3": 2.4e+21, "valence_top_at": "M", "distance_to_the_next_valence_band_eV": 0.0}, "structure": {"cell": {"a": 8.466}, "sites": [["Cd", "8e", 0.171, 0.171, 0.171], ["Be", "6c", 0.25, 0.5, 0], ["Si", "6d", 0.25, 0, 0.5], ["O", "24i", 0.0713, 0.356, 0.6441], ["S", "2a", 0, 0, 0]], "relaxed_in": "r²SCAN", "starting_structure": "a calculated one from the Materials Project"}, "ground_state": {"method": "r²SCAN", "program": "dft", "energy_above_hull_meV_per_atom": 0, "magnetic_order": "none"}, "notes_on_the_results": {"notes": ["Two bands meet at the valence top, to within 5 meV."]}, "run_times": {"this_property": ["r²SCAN single point with band energies, 5 runs (46 atoms, 3×3×3 k-mesh): from 13 s (bands at 10 k-points) to 4.6 min (bands at 320 k-points) on 16 vCPUs (AMD EPYC), summing to 10 min.", "BoltzTraP2, band interpolation and Boltzmann transport (46 atoms, 18 bands, 120 irreducible k-points): 4 s on 4 vCPUs (AMD EPYC).", "Together these used 2.7 vCPU-hours."]}}